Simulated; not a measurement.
{"formula": "LiV3O8", "space_group": "P2_1/m", "property": "elastic stiffness", "method": {"name": "r²SCAN, from the stresses under small strains with the atoms relaxed, at 0 K", "program": "dft", "known_error": "In our tests of r²SCAN on semiconductors and insulators without moments, the bulk modulus was typically 6% from the measured one (167 crystals), and the shear modulus 4%, mostly too high (57)."}, "notes": ["The remaining notes are on the crystal's structure and ground state.", "The gap in r²SCAN is typically 20 to 30% too narrow, by our tests."], "caution": "Some of these results are doubtful; see the notes after them.", "values": {"bulk_modulus_GPa": null, "shear_modulus_GPa": null, "young_modulus_GPa": null, "poisson_ratio": null, "elastically_stable": null, "elastic_constants_GPa": null, "density_g_per_cm3": 3.55}, "structure": {"cell": {"a": 6.687, "b": 3.547, "c": 11.736, "beta": 104.67}, "sites": [["Li", "2e", 0.1839, 0.25, 0.1818], ["V", "2e", 0.6964, 0.25, 0.0381], ["V", "2e", 0.7304, 0.25, 0.3069], ["V", "2e", 0.8691, 0.25, 0.5808], ["O", "2e", 0.0527, 0.25, 0.4286], ["O", "2e", 0.1809, 0.25, 0.6758], ["O", "2e", 0.3928, 0.25, 0.9589], ["O", "2e", 0.5043, 0.25, 0.22], ["O", "2e", 0.6695, 0.25, 0.4506], ["O", "2e", 0.7628, 0.25, 0.6884], ["O", "2e", 0.8224, 0.25, 0.938], ["O", "2e", 0.8738, 0.25, 0.1731]], "relaxed_in": "r²SCAN", "starting_structure": "a calculated one from the Materials Project"}, "ground_state": {"method": "r²SCAN", "program": "dft", "energy_above_hull_meV_per_atom": 0, "magnetic_order": "none"}, "notes_on_the_results": {"notes": ["A strain of about 1% moves atoms by up to 0.19 Å, too far for the stresses to be taken as linear in it, so there are no reliable elastic constants. The crystal is very soft along that motion, or unstable. Atoms of the site Li move furthest, one of them roughly along b, under the strain ε₂ = +1%, ε₄ = −1.5% (x along a and y in the plane of a and b).", "A linear fit to the stresses all the same gives, in GPa, C₁₁ = 66.7, C₁₂ = 34.1, C₁₃ = 25.5, C₂₂ = 226, C₂₃ = 44.5, C₃₃ = 167, C₄₄ = 52.2, C₅₅ = 28.0, C₆₆ = 26.0, C₁₅ = 1.0, C₂₅ = 15.1, C₃₅ = 7.3, C₄₆ = 14.2 (atoms relaxed under strains of about 1%, x along a and y in the plane of a and b). Hill's mean of those gives a bulk modulus of 64.5 GPa and a shear modulus of 39.1 GPa. These numbers may be far off, and don't count as results."]}, "run_times": {"this_property": ["r²SCAN relaxation in a fixed cell for the elastic constants, 2 runs (24 atoms, 80 k-points, 8 steps): 26 to 39 s each on 16 vCPUs (AMD EPYC).", "r²SCAN relaxation in a fixed cell for the elastic constants, 5 runs (24 atoms, 80 k-points): from 80 s (7 steps) to 4.2 min (13 steps) on 4 vCPUs (Intel Xeon), summing to 13 min.", "r²SCAN relaxation in a fixed cell for the elastic constants (24 atoms, 80 k-points, 7 steps): 4 s on one H100 GPU.", "Together these used 71 vCPU-minutes and 4 s of an H100."]}}